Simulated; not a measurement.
{"formula": "KPaO2S", "space_group": "P4mm", "property": "refractive index and optical absorption", "method": {"name": "r²SCAN with spin–orbit coupling, by independent particles, with the shift that would give HSE06's gap without the coupling, and without excitons, local fields or phonons", "program": "dft", "known_error": "In our tests it missed 15 measured gaps of compounds of Tl, Pb or Bi by 0.4 eV on average, mostly too low, and eight refractive indices were 4% too high."}, "notes": ["Each transition is smeared by 0.1 eV, which limits how well an onset is placed.", "r²SCAN misplaces the f levels of Pa, so the transitions from or to them are unreliable.", "The remaining notes are on the crystal's structure and ground state.", "Few compounds of Pa have been made, so a missing competing phase is likelier than usual.", "Where empty 5f levels set the gap, that in r²SCAN can be far narrower than a hybrid functional's, and we haven't tested it against measurement.", "With spin–orbit coupling a gap in r²SCAN is usually too narrow, so it needn't be nearer the real one than the gap without."], "structure": {"cell": {"a": 4.297, "c": 5.473}, "sites": [["K", "1a", 0, 0, 0], ["Pa", "1b", 0.5, 0.5, 0.4217], ["O", "2c", 0.5, 0, 0.3973], ["S", "1b", 0.5, 0.5, 0.9147]], "relaxed_in": "r²SCAN", "starting_structure": "a calculated one from the Alexandria database"}, "values": {"refractive_index_at_long_wavelengths": 2.1, "electronic_permittivity": 4.39, "refractive_index_at_589_nm": 2.18, "refractive_index_at_589_nm_by_polarisation": {"across c": 2.06, "along c": 2.39}, "birefringence_at_long_wavelengths": 0.259, "birefringence_at_589_nm": 0.329, "abbe_number": 17, "onset_of_direct_absorption_at_1_per_μm_eV": 3.65, "onset_above_band_gap_eV": 0.4, "onset_of_direct_absorption_at_10_per_μm_eV": 3.85, "direct_absorption_at_589_nm_per_μm": 0, "efficiency_of_an_ideal_solar_cell_0.5_μm_thick_by_direct_absorption_percent": 0.6}, "ground_state": {"method": "r²SCAN", "program": "dft", "energy_above_hull_meV_per_atom": 31, "magnetic_order": "none"}, "notes_on_the_results": {"notes": ["Every transition is moved up by 1.15 eV, which without the coupling would make the least direct gap 3.86 eV, as in HSE06. The coupling narrows r²SCAN's least direct gap by 0.21 eV, to 2.50 eV, which the shift makes 3.65 eV. It narrows r²SCAN's band gap by 0.40 eV, and the same change turns the 3.65 eV in HSE06 into 3.25 eV.", "The polarisations' onsets lie close together: their spread, from where one reaches 1 per μm to where all do, is 0.04 eV.", "Up to 11 eV, the mean ε₂, smoothed by 0.1 eV, has peaks of 4.0 at 4.8 eV, 3.6 at 6.0 eV and 6.2 at 8.3 eV.", "Without the coupling, by the same functional and shift, absorption would reach 1 per μm at 3.88 eV, which is 0.23 eV above its band gap of 3.65 eV; the index at 589 nm would be 2.19; the Abbe number would be 17.4; a film's efficiency would be 0.1%."]}, "run_times": {"this_property": ["r²SCAN single point (5 atoms, 96 k-points): 6 s on 4 vCPUs (Intel Xeon).", "HSE06 single point with band energies (5 atoms, 108 k-points, bands at 4 k-points): 34 s on 16 vCPUs (Intel Xeon).", "r²SCAN+SOC single point with band energies (5 atoms, 96 k-points, with a search for the band edges over many further k-points): 5 s on 16 vCPUs (Intel Xeon).", "r²SCAN+SOC single point with independent-particle optics (5 atoms, 245 k-points, 52,920-point k-mesh for the optics, 66 empty bands): 22 min on 32 vCPUs (Intel Xeon).", "r²SCAN single point with independent-particle optics (5 atoms, 245 k-points, 52,920-point k-mesh for the optics, 53 bands): 76 s on 16 vCPUs (AMD EPYC).", "r²SCAN single point with independent-particle optics (5 atoms, 150 k-points, 75-point k-mesh for the optics, 53 bands, k·p interpolation between the k-points): 22 s on 4 vCPUs (Intel Xeon).", "Together these used 12 vCPU-hours."]}}